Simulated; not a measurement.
{"material": "amorphous SiO₂/largely crystalline HfO₂ with an oxide layer of 50% La and 50% Sr", "family": "dipole layers between amorphous silica and largely crystalline hafnia", "design": {"dopant": "La", "codopant": "Sr", "share": 50}, "added_cations_1e14_per_cm2": {"La": 3.63, "Sr": 3.63}, "method": "Learned potentials made this structure. NEP89 quenched the two films, and PET-MAD relaxed them, and then, with every mass set to 25 u, melted the middle of the stack at 5000 K, held it at 3200 K for 4.5 ps, cooled it to 1400 K in 9 ps and then to 100 K, and relaxed it. r²SCAN at 500 eV (PAW, Γ point, dipole correction) then relaxed it for up to 12 steps, towards 0.12 eV/Å. Atoms tagged 0 stayed where the potentials put them, and those tagged 2 moved as one body. The undoped stacks' and crystalline oxides' values were calculated beforehand in the DFT code, with the same PAW files. A threshold shift is the vacuum step of a blank, which is the same stack with a layer of HfO₂, less this stack's.", "check_against_measurements": "This method missed its check: for six elements, differences between mean shifts were 0.32 V off, where 0.25 was allowed and predicting no change gives 0.44. That supports a large change's direction, and not its size. The other quantities are unchecked. Measured with Sr alone, in other stacks: the most negative of five caps of unknown dose (Kirsch et al., Applied Physics Letters, 2008), whose shifts were 0.25 to 0.6 V in size (Sivasubramani et al., VLSI Symposium 2007).", "limits": "There is no silicon channel, gate metal or fixed charge, and the layer was put at the interface by hand. The potentials have no explicit long-range electrostatics. PET-MAD's energies favour large dipoles more than r²SCAN's do, so it probably exaggerates differences between layers. The slab's free faces can set its gap. The melt's height is fixed by an assumed volume for each oxide, which the added thickness mostly repeats.", "note": "This is one small glass. Its step scatters from glass to glass by 0.6 to 1.2 V, depending on the layer, so only the mean of many is a prediction. A state's shares are as the DFT code divides it among the atoms, and another division would give other shares.", "zero_of_the_shifts": "The blank only adds HfO₂ to HfO₂, which should shift nothing, yet its vacuum step lies 0.26 ± 0.05 V from that of the stack with no layer, for an unknown cause. So the zero of these shifts is unsure by about that much, and those from the blank were mostly more negative than the measured ones.", "threshold_shift_of_all_cells_V": {"mean": -0.976, "standard_error": 0.083, "cells": 127, "mean_from_the_stack_with_no_layer": -0.716}, "r2SCAN": {"vacuum_step_hafnia_less_silica_eV": -0.58, "slab_gap_eV": 3.999, "highest_filled_state_shares": {"Si": 0.0, "O": 0.95, "Hf": 0.04, "Sr": 0.0, "La": 0.0}, "lowest_empty_state_shares": {"Si": 0.04, "O": 0.49, "Hf": 0.26, "Sr": 0.17, "La": 0.04}, "threshold_shift_V": -0.813, "largest_force_left_eV_per_angstrom": 0.099, "dopants": {"La": {"effective_coordination_number": 4.92, "oxygen_bond_angstrom": 2.41, "share_of_its_oxygens_on_Si": 0.68, "share_of_its_oxygens_on_Hf": 0.45}, "Sr": {"effective_coordination_number": 5.04, "oxygen_bond_angstrom": 2.514, "share_of_its_oxygens_on_Si": 0.44, "share_of_its_oxygens_on_Hf": 0.56}}, "Si_O_Si_bridges": 40, "oxygens_on_one_Si": 16, "O_O_bonds": 0}, "structure_from_the_learned_potentials": {"cell_angstrom": [10.5, 10.5, 29.0], "elements": "Si O O O O O O O O O Si Si O Si O O O O O Si O O Si Si Si O O Si O O O O O Si Si Si Si O O O Si O Si O O Si O Si O O O O O O O Si Si O O Si O Si Si O O Si O O O O O Si Hf Hf O Hf Hf O O O Hf O Hf O O O O O O O O O O O Hf Hf O O O O O O O O O O O Hf O O O Hf O Hf Hf O Hf O O Hf O Hf Hf O O Hf O O Hf O O Hf Hf O Hf O O O Hf O Hf O O Hf O O Sr O O La O O La Sr O Sr La La O O Sr O", "tags": "010010000000111110100001100110100011110101010110101010110010011000011110111212122212222222211122112221121221121212111212122211122111212111121221111111111111111111", "positions_angstrom": [[1.001, 0.464, 6.212], [0.766, 9.926, 10.339], [0.733, 9.462, 5.586], [10.414, 1.648, 5.871], [9.831, 7.851, 12.85], [9.079, 9.995, 8.55], [3.467, 5.588, 7.424], [7.79, 6.24, 5.224], [2.524, 7.428, 5.599], [0.857, 7.606, 7.537], [3.625, 1.691, 6.676], [9.263, 5.832, 5.807], [7.922, 1.732, 14.621], [4.276, 7.202, 13.317], [8.073, 9.555, 14.06], [6.628, 0.691, 12.428], [4.764, 4.612, 10.9], [1.061, 4.887, 7.774], [2.753, 7.732, 13.272], [0.24, 6.236, 8.167], [2.949, 3.075, 7.163], [9.174, 3.035, 7.904], [0.988, 7.881, 5.935], [5.555, 4.64, 12.32], [3.126, 4.635, 10.95], [4.939, 6.402, 5.276], [7.831, 2.153, 5.846], [9.256, 2.686, 10.679], [0.022, 6.579, 9.73], [4.55, 7.909, 7.356], [4.97, 1.572, 10.383], [6.599, 3.22, 7.904], [0.977, 0.293, 7.818], [2.572, 4.368, 8.037], [7.225, 0.468, 13.946], [0.017, 0.196, 9.142], [8.764, 6.159, 16.251], [7.208, 8.982, 10.421], [10.41, 6.859, 5.214], [5.223, 7.99, 12.15], [3.802, 6.824, 6.391], [7.806, 2.184, 10.053], [9.294, 2.764, 6.28], [8.808, 4.264, 9.982], [5.089, 1.95, 6.008], [5.626, 8.445, 10.665], [2.725, 3.9, 9.542], [7.906, 3.385, 8.881], [9.895, 2.752, 12.11], [3.947, 0.714, 7.909], [3.999, 0.872, 12.678], [9.305, 6.053, 7.431], [10.332, 1.702, 9.839], [6.349, 5.993, 7.386], [10.246, 5.491, 16.276], [5.307, 1.579, 11.998], [7.565, 9.588, 8.88], [6.233, 4.165, 5.449], [10.492, 9.1, 15.214], [6.339, 5.727, 5.779], [6.504, 0.295, 8.654], [4.968, 0.459, 9.183], [9.364, 8.5, 14.257], [2.498, 0.951, 5.764], [7.126, 8.416, 7.861], [6.422, 2.822, 6.317], [9.533, 4.225, 5.555], [2.494, 3.65, 12.08], [5.677, 7.134, 9.682], [2.619, 6.144, 10.942], [4.621, 9.544, 9.988], [5.906, 7.376, 8.091], [1.758, 2.724, 19.539], [8.802, 2.825, 19.629], [8.19, 1.8, 17.802], [8.799, 7.062, 23.357], [5.297, 8.128, 19.686], [1.795, 8.316, 21.772], [3.575, 9.488, 20.017], [1.799, 0.342, 21.967], [3.548, 9.728, 22.256], [5.298, 8.316, 21.774], [7.007, 5.495, 18.486], [0.051, 5.912, 23.78], [3.548, 3.106, 23.728], [8.798, 5.59, 21.971], [0.048, 8.352, 23.729], [5.296, 3.066, 21.771], [7.044, 3.104, 23.727], [7.048, 8.355, 23.732], [3.549, 0.665, 23.781], [4.753, 7.638, 14.814], [3.586, 4.232, 20.1], [8.408, 9.508, 18.008], [3.548, 4.477, 22.256], [0.048, 9.727, 22.259], [3.608, 10.122, 16.213], [0.184, 4.223, 20.088], [0.049, 3.104, 23.725], [7.047, 0.665, 23.786], [1.799, 3.067, 21.771], [7.042, 9.482, 20.185], [5.378, 1.505, 18.006], [3.549, 5.915, 23.783], [7.088, 7.0, 19.825], [8.797, 8.317, 21.774], [5.3, 0.341, 21.967], [3.84, 0.915, 14.74], [5.297, 4.233, 18.101], [5.297, 5.591, 21.968], [3.564, 6.967, 19.966], [7.048, 9.727, 22.261], [2.079, 1.648, 17.713], [1.8, 7.062, 23.354], [5.25, 2.83, 19.674], [8.834, 4.409, 18.382], [6.988, 0.354, 18.637], [8.797, 0.34, 21.972], [5.262, 6.775, 17.999], [5.299, 1.812, 23.355], [1.889, 4.248, 18.085], [8.798, 1.813, 23.356], [5.298, 7.062, 23.357], [7.046, 5.916, 23.781], [3.528, 1.68, 19.815], [3.486, 0.238, 18.217], [7.025, 1.718, 20.097], [0.049, 0.665, 23.782], [1.799, 1.814, 23.354], [0.005, 9.396, 20.101], [1.871, 9.421, 18.056], [1.749, 8.201, 19.61], [7.047, 4.478, 22.256], [10.482, 1.757, 19.45], [0.049, 4.478, 22.255], [1.929, 1.439, 14.379], [6.946, 4.243, 20.101], [7.404, 5.238, 16.298], [8.817, 8.261, 19.586], [1.801, 5.592, 21.964], [0.17, 5.432, 18.394], [3.544, 8.356, 23.726], [8.797, 3.066, 21.772], [3.601, 5.566, 18.58], [5.917, 0.163, 14.926], [4.539, 5.582, 13.262], [8.451, 6.485, 11.145], [10.498, 6.971, 19.624], [4.304, 2.631, 15.504], [6.581, 2.868, 16.068], [1.974, 6.725, 17.952], [5.447, 9.455, 18.122], [1.296, 7.842, 11.344], [10.397, 0.304, 17.356], [5.524, 3.025, 12.729], [2.152, 8.178, 15.78], [1.531, 1.678, 12.082], [6.271, 8.506, 16.059], [7.009, 5.218, 12.358], [8.502, 7.315, 15.125], [2.005, 3.387, 15.759], [8.615, 6.878, 17.751]]}, "structure_after_r2SCAN": {"cell_angstrom": [10.5, 10.5, 29.0], "elements": "Si O O O O O O O O O Si Si O Si O O O O O Si O O Si Si Si O O Si O O O O O Si Si Si Si O O O Si O Si O O Si O Si O O O O O O O Si Si O O Si O Si Si O O Si O O O O O Si Hf Hf O Hf Hf O O O Hf O Hf O O O O O O O O O O O Hf Hf O O O O O O O O O O O Hf O O O Hf O Hf Hf O Hf O O Hf O Hf Hf O O Hf O O Hf O O Hf Hf O Hf O O O Hf O Hf O O Hf O O Sr O O La O O La Sr O Sr La La O O Sr O", "tags": "010010000000111110100001100110100011110101010110101010110010011000011110111212122212222222211122112221121221121212111212122211122111212111121221111111111111111111", "positions_angstrom": [[1.001, 0.464, 6.212], [0.801, 10.02, 10.32], [0.733, 9.462, 5.586], [10.414, 1.648, 5.871], [9.854, 8.018, 12.548], [9.079, 9.995, 8.55], [3.467, 5.588, 7.424], [7.79, 6.24, 5.224], [2.524, 7.428, 5.599], [0.857, 7.606, 7.537], [3.625, 1.691, 6.676], [9.263, 5.832, 5.807], [8.035, 1.854, 14.292], [4.279, 7.206, 13.228], [8.065, 9.668, 13.794], [6.646, 0.736, 12.181], [4.833, 4.639, 10.792], [1.061, 4.887, 7.774], [2.745, 7.682, 13.113], [0.24, 6.236, 8.167], [2.949, 3.075, 7.163], [9.174, 3.035, 7.904], [0.988, 7.881, 5.935], [5.604, 4.677, 12.221], [3.195, 4.743, 10.868], [4.939, 6.402, 5.276], [7.831, 2.153, 5.846], [9.271, 2.772, 10.655], [0.03, 6.571, 9.722], [4.55, 7.909, 7.356], [4.964, 1.698, 10.23], [6.599, 3.22, 7.904], [0.977, 0.293, 7.818], [2.572, 4.368, 8.037], [7.268, 0.601, 13.698], [0.001, 0.231, 9.127], [8.777, 6.271, 15.856], [7.225, 8.99, 10.41], [10.41, 6.859, 5.214], [5.259, 8.03, 12.134], [3.802, 6.824, 6.391], [7.818, 2.221, 10.077], [9.294, 2.764, 6.28], [8.794, 4.313, 9.937], [5.089, 1.95, 6.008], [5.641, 8.484, 10.651], [2.718, 3.88, 9.546], [7.906, 3.385, 8.881], [9.987, 2.917, 12.035], [3.947, 0.714, 7.909], [4.016, 0.945, 12.462], [9.305, 6.053, 7.431], [10.308, 1.742, 9.805], [6.349, 5.993, 7.386], [10.264, 5.624, 15.867], [5.34, 1.651, 11.825], [7.565, 9.588, 8.88], [6.233, 4.165, 5.449], [10.485, 9.249, 14.916], [6.339, 5.727, 5.779], [6.504, 0.295, 8.654], [4.975, 0.482, 9.153], [9.373, 8.639, 13.956], [2.498, 0.951, 5.764], [7.126, 8.416, 7.861], [6.422, 2.822, 6.317], [9.533, 4.225, 5.555], [2.536, 3.893, 12.084], [5.671, 7.166, 9.679], [2.784, 6.262, 10.668], [4.635, 9.597, 10.003], [5.906, 7.376, 8.091], [1.77, 2.913, 19.116], [8.807, 2.999, 19.22], [8.192, 1.989, 17.409], [8.804, 7.238, 22.94], [5.308, 8.294, 19.285], [1.801, 8.493, 21.356], [3.583, 9.66, 19.62], [1.804, 0.518, 21.55], [3.553, 9.905, 21.839], [5.303, 8.493, 21.358], [7.019, 5.664, 18.097], [0.056, 6.089, 23.363], [3.553, 3.282, 23.311], [8.804, 5.766, 21.554], [0.053, 8.528, 23.312], [5.302, 3.242, 21.354], [7.049, 3.281, 23.31], [7.053, 8.531, 23.315], [3.555, 0.842, 23.364], [4.697, 7.656, 14.721], [3.586, 4.408, 19.677], [8.385, 9.676, 17.571], [3.554, 4.654, 21.839], [0.053, 9.903, 21.842], [3.617, 10.258, 15.888], [0.214, 4.41, 19.67], [0.054, 3.28, 23.308], [7.052, 0.841, 23.369], [1.804, 3.243, 21.354], [7.056, 9.664, 19.772], [5.371, 1.672, 17.623], [3.554, 6.091, 23.366], [7.112, 7.179, 19.416], [8.802, 8.493, 21.358], [5.305, 0.517, 21.55], [3.84, 1.103, 14.502], [5.326, 4.407, 17.7], [5.302, 5.768, 21.551], [3.571, 7.137, 19.555], [7.053, 9.904, 21.844], [2.09, 1.826, 17.32], [1.805, 7.238, 22.938], [5.252, 3.005, 19.266], [8.853, 4.589, 17.986], [6.99, 0.543, 18.239], [8.802, 0.517, 21.555], [5.294, 6.947, 17.62], [5.304, 1.988, 22.938], [1.903, 4.428, 17.645], [8.803, 1.989, 22.939], [5.303, 7.238, 22.94], [7.052, 6.092, 23.364], [3.53, 1.86, 19.436], [3.474, 0.416, 17.868], [7.031, 1.892, 19.703], [0.054, 0.841, 23.365], [1.804, 1.99, 22.937], [-0.002, 9.574, 19.69], [1.849, 9.614, 17.687], [1.738, 8.37, 19.213], [7.052, 4.654, 21.839], [10.49, 1.95, 19.038], [0.054, 4.654, 21.838], [1.929, 1.58, 14.093], [6.957, 4.414, 19.693], [7.415, 5.365, 15.908], [8.823, 8.445, 19.169], [1.806, 5.768, 21.548], [0.192, 5.604, 17.988], [3.549, 8.532, 23.309], [8.802, 3.243, 21.356], [3.615, 5.742, 18.17], [5.958, 0.386, 14.691], [4.572, 5.6, 13.155], [8.45, 6.541, 11.068], [10.485, 7.15, 19.202], [4.277, 2.838, 15.203], [6.588, 3.038, 15.672], [1.971, 6.906, 17.571], [5.461, 9.628, 17.738], [1.368, 7.898, 11.183], [10.399, 0.521, 16.923], [5.581, 3.059, 12.617], [2.154, 8.35, 15.508], [1.607, 1.852, 11.836], [6.328, 8.64, 15.766], [7.054, 5.247, 12.307], [8.508, 7.417, 14.725], [1.982, 3.682, 15.257], [8.612, 7.042, 17.321]]}, "run_times": ["melt and quench of 2 cells with the learned potential PET-MAD, 64 runs (162 atoms): 2,197 to 5,242 s each on 4 vCPUs (AMD EPYC, Intel Xeon).", "r²SCAN relaxation, 128 runs (162 atoms): 117 to 1,333 s each on 16 vCPUs (AMD EPYC, Intel Xeon).", "HSE06 single point, 4 runs (162 atoms): 443 to 691 s each on 16 vCPUs (AMD EPYC)."]}